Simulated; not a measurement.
{"formula": "LaGaO3", "space_group": "R-3c", "property": "vacancy", "of": {"defect": "O vacancy", "charge": 0}, "method": {"name": "r²SCAN supercell, relaxed in a fixed cell", "program": "dft", "known_error": "In 25 pure metals the vacancy's energy was 0.3 eV from the measured one on average and up to 1.1 eV off, and O's in twelve oxides 0.8 eV and up to 1.9; no alloy or metallic compound was checked, and of magnetic compounds only two oxides, whose O vacancies were 0.3 and 0.9 eV too high."}, "notes": ["It is in a supercell of 80 atoms that repeats every 11.0 Å.", "In the compound the chemical potential of O is at most its element's, and wherever it is lower, the vacancy costs less by as much.", "Only the neutral defect was calculated, though in a crystal with a gap a charged one may cost less.", "The remaining notes are on the crystal's structure and ground state.", "The gap in r²SCAN is typically 20 to 30% too narrow, by our tests."], "values": {"formation_energy_with_its_atom_put_in_its_element_eV": 5.63, "the_same_with_no_atom_moved_eV": 5.8, "element_as": "O₂ molecules", "change_of_net_moment_muB": 0.0}, "structure": {"cell": {"a": 5.531, "c": 13.351}, "sites": [["La", "6a", 0, 0, 0.25], ["Ga", "6b", 0, 0, 0], ["O", "18e", 0.4389, 0, 0.25]], "relaxed_in": "r²SCAN", "starting_structure": "a calculated one from the Materials Project"}, "ground_state": {"method": "r²SCAN", "program": "dft", "energy_above_hull_meV_per_atom": 0, "magnetic_order": "none"}, "notes_on_the_results": {"notes": ["Relaxing moves the nearest atoms: 2 Ga by 0.16 Å inwards on average.", "The crystal's gap in r²SCAN is 4.44 eV, and the vacancy leaves 2.0 electrons in it, about 2.0 eV above the valence band.", "A learned potential (PET-OMat) gave DFT its first guess, and found no other low minimum by pushing the atoms around this vacancy."]}, "run_times": {"this_property": ["The learned potential PET-OMat, relaxations of a supercell with a vacancy (79 atoms, 1 defect position): 43 s on 16 vCPUs (AMD EPYC).", "r²SCAN relaxation in a fixed cell, 2 runs (9 k-points): 5.0 min (80 atoms, 5 steps) and 8.2 min (79 atoms, 7 steps) on 16 vCPUs (Intel Xeon).", "r²SCAN single point, 5 runs: from 26 s (79 atoms, 16 k-points) to 2.0 min (79 atoms, 9 k-points, spin-polarised) on 16 vCPUs, summing to 5.3 min.", "r²SCAN single point, 2 runs (10 atoms): 3 s (72 k-points) and 4 s (128 k-points) on 4 vCPUs (Intel Xeon).", "Together these used 5.1 vCPU-hours.", "Its runs, timed or not, include those on the perfect crystal, but not any shared ones behind its element's energy."]}}